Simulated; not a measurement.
{"formula": "SiO2", "space_group": "Fd-3m", "property": "effective masses", "method": {"name": "r²SCAN without spin–orbit coupling or phonons, as the bare bands' conductivity masses, averaged over each edge's carriers at 300 K", "program": "The DFT code and BoltzTraP2 26.3.1", "known_error": "In our tests against HSE06 with spin–orbit coupling, r²SCAN's mean masses were 8% off for the electrons of 12 semiconductors and 13% off for the holes of nine, which were mostly too light."}, "notes": ["The distance to the next band is the least at one k-point, among the states within 0.1 eV of the edge.", "The remaining notes are on the crystal's structure and ground state.", "The gap in r²SCAN is typically 20 to 30% too narrow, by our tests."], "caution": "The crystal's structure or ground state is in some doubt; see the notes after the results.", "values": {"electron_mass_mₑ": 0.61, "electron_density_of_states_mass_mₑ": 0.61, "effective_density_of_conduction_states_at_300_K_per_cm3": 1.2e+19, "conduction_bottom_at": "Γ", "distance_to_the_next_conduction_band_eV": 3.54, "hole_mass_mₑ": 1.8, "hole_density_of_states_mass_mₑ": 11, "effective_density_of_valence_states_at_300_K_per_cm3": 9.2e+20, "valence_top_at": "L", "distance_to_the_next_valence_band_eV": 0.0}, "measured": ["Measured on SiO2 (amorphous): electron mass 0.5 m_e (film, tunnelling effective mass, thermally grown thin oxide, Fowler-Nordheim tunnelling)."], "structure": {"origin_choice": 2, "cell": {"a": 7.401}, "sites": [["Si", "8a", 0.125, 0.125, 0.125], ["O", "16c", 0, 0, 0]], "relaxed_in": "r²SCAN", "starting_structure": "a calculated one from the Materials Project"}, "ground_state": {"method": "r²SCAN", "program": "dft", "energy_above_hull_meV_per_atom": 25, "magnetic_order": "none"}, "notes_on_the_results": {"notes": ["The valence band comes within 0.02 eV of its top at Γ too.", "The remaining notes are on the crystal's structure and ground state.", "The crystal lies 25 meV per atom above another structure of this formula, a measured one (COD 9005017) in space group P3_221."]}, "run_times": {"this_property": ["r²SCAN single point with band energies, 6 runs (6 atoms, 5×5×5 k-mesh): from 2 s (bands at 13 k-points) to 6 s (bands at 320 k-points) on 4 vCPUs (AMD EPYC), summing to 23 s.", "BoltzTraP2, band interpolation and Boltzmann transport (6 atoms, 4 bands, 321 irreducible k-points): 15 s on 4 vCPUs (AMD EPYC).", "Together these used 2.5 vCPU-minutes."]}}